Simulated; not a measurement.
{"material": "amorphous Ge₈As₇Se₇₈S₇", "family": "selector and phase-change alloys", "design": {"base": "Se", "second": "S", "second_percent": 7, "third": "Ge", "third_percent": 8, "fourth": "As", "fourth_percent": 7}, "nominal_atomic_percent": {"As": 7.0, "Ge": 8.0, "S": 7.0, "Se": 78.0}, "method": "One cell of this glass, which learned potentials quenched from the melt and DFT then relaxed. One cell's values scatter about the glass's. The melts were cooled under a load, which was chosen to bring six trial glasses near their measured densities. So fast a quench leaves more disorder than a real glass has, and the composition may really crystallise or unmix. The cells were relaxed in r²SCAN+rVV10 at one k-point, without spin, first by VASP and then more tightly by our DFT code, which moved this cell's atoms by up to 1.47 Å. The density, the neighbours, the spectrum and HSE06's levels are our DFT code's, of the cells as it left them. The moduli, the formation energy and any dielectric constant are VASP's, of the cells as VASP had left them. A cell counts as relaxed if no force is over 0.15 eV/Å. A learned potential proposes how the ions follow a strain or a field, and directions in which it slides are pinned. That can leave one cell's modulus a fifth too high. The moduli are Voigt's averages, an upper bound. Neighbours are counted within 0.4 Å of the sum of their covalent radii but not across four-membered rings, and their means are over the atoms. The mean bond length averages each kind of bond's median. The formation energy is from the elements' crystals and molecules, whose runs had their own cutoff and k-meshes, with no correction. The electrons' responses are plain r²SCAN's. The spectrum is our DFT code's, of independent electrons on a 2×2×2 mesh, with the empty bands raised by HSE06's shift. Tauc's line is fitted where α is 100,000 to 400,000 per cm. The index is at 1550 nm, from that spectrum alone. The index leaves out the defects' absorption, below the Tauc gap or under 0.25 eV in r²SCAN. From that cut up to the foot of the range of Tauc's fit, or to 0.2 eV above the cut if that is higher, ε₂ is capped by a curve of Tauc's form, (1 − cut/E)², which is scaled to meet the spectrum there, so that ε₂ falls to zero with no step. That shape is a choice. The cut, and the share of ε₂ that the cap keeps, are the whole glass's. A nearly gapless cell's index can be a fifth from the others'. In plain r²SCAN this cell's gap is 0.90 eV at Γ, but 0.81 eV on the spectrum's mesh, so a gap at Γ overstates its band gap.", "check_against_measurements": {"summary": "Against measurements on chalcogenide films and glasses, this method's mean error, and its root-mean-square error in a change, were: density 3% low and 4% (32 cases, and 1 with no value); Young's modulus 14% low and 20% (32 cases); index 7% high and 11% (18 cases); dielectric constant κ 4% high and 24% (8 cases, and 2 with no value); Tauc gap 22% low and 29% (27 cases). Over amorphous materials of all sorts, they were 1% high and 2% for 50 bond lengths, and 1% high and 13% for 53 coordination numbers. Between like materials the Tauc gap did no better than predicting no change. There were too few cases to judge dielectric constant κ. No formation energy or thermal conductivity was compared. The check didn't have the cap on the spectrum, or our DFT code's relaxation, spectra and levels, so the errors with those are untested.", "properties": {"density": {"bar": "met", "least_change_taken_as_resolved": "10%"}, "Young's modulus": {"bar": "missed, with an error in a change of 20%, against a bar of 13% and 44% for predicting no change", "least_change_taken_as_resolved": "22%"}, "refractive index": {"bar": "missed, with an error in a change of 11%, against a bar of 3.5% and 22% for predicting no change", "least_change_taken_as_resolved": "13%"}, "mean bond length": {"bar": "missed, with an error in a change of 2.7% among films, against a bar of 2% and 22% for predicting no change", "least_change_taken_as_resolved": "4%"}, "mean coordination number": {"bar": "missed, with an error in a change of 13% (15% among films), against a bar of 10% and 69% for predicting no change", "least_change_taken_as_resolved": "17%"}}, "failed": {"Tauc gap, between like materials": "an error in a change of 29%, against a bar of 9% and 24% for predicting no change"}}, "atoms_in_the_cell": {"As": 6, "Ge": 8, "S": 7, "Se": 76}, "density_g_per_cm3": 4.04, "youngs_modulus_gpa": null, "mean_coordination": 2.247, "mean_bond_length_angstrom": 2.353, "formation_energy_ev_per_atom": -0.005, "refractive_index": 2.58, "tauc_gap_ev": 1.551, "bulk_modulus_gpa": null, "shear_modulus_gpa": null, "hse06_gap_between_levels_at_gamma_ev": 1.371, "failures": ["It gave no response to a field. As VASP had left it, its gap in r²SCAN is under 0.25 eV, which is too narrow for a finite field."], "structure_from_the_learned_potential": {"cubic_cell_side_angstrom": 14.337, "positions_angstrom": {"As": [[7.77, 4.227, 6.878], [8.101, 2.453, 9.928], [3.208, 13.336, 4.099], [1.754, 1.192, 6.95], [3.59, 10.963, 6.824], [10.213, 8.81, 13.287]], "Ge": [[2.421, 2.077, 11.987], [2.052, 7.597, 12.006], [11.388, 10.336, 10.352], [14.105, 10.324, 12.458], [13.99, 7.846, 6.031], [13.202, 0.079, 6.575], [4.93, 0.078, 10.68], [4.82, 3.673, 10.072]], "S": [[0.613, 13.547, 7.598], [8.323, 6.266, 6.054], [8.085, 8.06, 13.061], [1.068, 13.119, 13.719], [3.006, 4.095, 11.29], [0.45, 6.384, 13.036], [13.141, 9.044, 10.942]], "Se": [[0.053, 1.703, 5.298], [11.013, 5.454, 13.391], [8.275, 0.669, 0.152], [7.048, 14.147, 1.939], [13.311, 12.304, 2.208], [4.985, 11.02, 11.34], [10.107, 10.967, 12.231], [12.98, 7.636, 3.854], [9.001, 10.08, 5.353], [0.092, 14.116, 1.022], [0.996, 0.939, 10.438], [11.258, 2.666, 3.04], [5.3, 7.163, 9.9], [7.511, 10.902, 6.946], [5.295, 8.337, 3.408], [8.853, 11.619, 3.569], [8.136, 3.977, 1.932], [1.679, 5.614, 4.403], [1.992, 2.873, 2.722], [5.622, 12.382, 1.212], [1.976, 7.501, 5.782], [14.013, 5.139, 11.391], [10.997, 0.315, 2.742], [12.356, 12.297, 9.57], [1.706, 7.135, 9.698], [7.574, 2.494, 3.708], [9.051, 2.694, 5.502], [12.952, 6.258, 7.505], [4.641, 13.122, 7.05], [7.194, 13.766, 11.091], [10.207, 6.165, 4.856], [5.471, 13.486, 4.872], [9.674, 2.025, 11.635], [0.501, 6.878, 2.639], [3.604, 12.486, 10.092], [6.684, 3.693, 11.491], [4.651, 1.618, 8.878], [8.261, 8.48, 9.396], [4.242, 0.835, 12.804], [4.766, 3.509, 5.076], [11.757, 5.753, 11.194], [4.184, 7.019, 12.951], [2.881, 3.865, 6.328], [8.423, 6.932, 11.182], [11.45, 3.191, 13.853], [13.391, 9.311, 0.182], [6.993, 11.549, 10.314], [13.877, 12.669, 12.065], [11.791, 4.903, 5.993], [11.711, 1.645, 7.584], [10.461, 14.163, 0.521], [8.091, 10.376, 1.773], [3.525, 8.493, 9.119], [4.042, 2.002, 3.354], [10.46, 8.863, 8.708], [6.242, 5.24, 1.518], [7.002, 7.415, 2.148], [13.586, 11.267, 5.126], [10.835, 14.209, 10.583], [10.015, 0.297, 8.447], [0.803, 2.55, 8.756], [2.294, 3.987, 0.675], [9.284, 4.247, 8.743], [3.908, 9.193, 1.687], [12.808, 3.361, 1.444], [0.913, 2.604, 13.717], [11.833, 12.679, 5.678], [10.262, 9.521, 1.22], [0.331, 10.486, 1.739], [13.802, 9.946, 7.123], [2.966, 10.948, 4.521], [3.199, 7.164, 0.773], [4.833, 5.375, 8.396], [2.098, 9.904, 12.543], [3.494, 13.279, 1.693], [5.589, 9.541, 6.95]]}}, "structure_relaxed_by_dft": {"cubic_cell_side_angstrom": 14.395, "positions_angstrom": {"As": [[8.069, 4.068, 7.107], [8.379, 2.312, 10.109], [3.145, 13.395, 4.139], [1.654, 1.07, 6.931], [3.643, 10.976, 6.907], [10.109, 8.518, 13.165]], "Ge": [[2.67, 2.365, 11.936], [1.724, 7.608, 12.214], [11.356, 10.202, 10.388], [14.099, 10.505, 12.429], [14.181, 7.848, 5.993], [13.152, 14.368, 6.521], [5.037, 0.156, 10.806], [5.268, 3.691, 10.102]], "S": [[0.541, 13.622, 7.669], [8.655, 6.191, 6.415], [7.946, 7.853, 12.919], [1.118, 13.431, 13.417], [3.351, 4.277, 11.051], [0.03, 6.673, 13.357], [13.136, 9.034, 11.065]], "Se": [[14.378, 1.58, 5.245], [10.426, 5.05, 13.152], [8.355, 0.713, 0.508], [7.018, 14.236, 2.219], [14.01, 12.81, 2.321], [4.941, 11.039, 11.048], [10.01, 10.767, 12.267], [13.599, 7.853, 3.681], [9.056, 9.988, 5.265], [0.198, 0.147, 0.609], [1.138, 1.22, 10.479], [11.183, 2.964, 2.83], [5.149, 7.206, 10.032], [7.557, 10.91, 6.803], [5.184, 8.795, 3.357], [9.262, 11.443, 3.422], [7.557, 3.922, 2.108], [2.403, 5.967, 4.367], [2.017, 3.001, 2.707], [5.639, 12.499, 1.34], [2.203, 7.925, 5.57], [13.752, 5.206, 11.805], [11.288, 0.628, 2.882], [12.339, 12.062, 9.396], [1.45, 6.935, 9.929], [7.29, 2.531, 4.042], [9.128, 2.594, 5.505], [13.343, 6.064, 7.32], [4.611, 13.171, 7.128], [7.206, 13.706, 11.321], [10.252, 6.064, 4.921], [5.403, 13.572, 4.938], [9.858, 1.642, 11.791], [0.15, 5.756, 3.328], [3.564, 12.747, 10.157], [6.979, 3.55, 11.695], [4.947, 1.642, 8.924], [8.222, 8.457, 9.35], [4.359, 1.038, 12.893], [4.479, 3.546, 5.497], [11.639, 5.845, 11.184], [3.743, 6.845, 13.3], [2.419, 4.279, 6.206], [8.218, 6.768, 11.008], [11.546, 3.129, 13.705], [13.188, 10.041, 0.181], [6.956, 11.693, 10.124], [13.995, 12.801, 11.799], [12.023, 4.827, 5.781], [11.649, 1.506, 7.527], [10.454, 14.137, 0.829], [8.259, 10.312, 1.652], [3.241, 8.246, 9.178], [3.906, 2.045, 3.655], [10.471, 8.664, 8.771], [5.795, 5.406, 1.974], [6.852, 7.547, 2.317], [13.904, 11.241, 5.202], [10.959, 13.96, 10.469], [9.988, 0.109, 8.424], [0.877, 2.676, 8.66], [2.65, 4.181, 0.718], [9.632, 4.064, 8.923], [3.888, 9.513, 1.509], [12.811, 3.7, 1.311], [1.195, 3.109, 13.631], [11.999, 12.553, 5.497], [10.027, 8.803, 1.138], [0.552, 10.898, 1.493], [13.92, 9.865, 7.177], [2.952, 11.003, 4.608], [2.809, 7.493, 0.972], [5.669, 5.454, 8.509], [2.006, 9.946, 12.479], [3.532, 13.442, 1.736], [5.634, 9.545, 6.914]]}}, "structure_as_vasp_had_left_it": {"cubic_cell_side_angstrom": 14.348, "positions_angstrom": {"As": [[8.007, 4.014, 7.13], [8.3, 2.353, 10.163], [3.224, 13.471, 4.14], [1.657, 1.07, 6.742], [3.607, 10.956, 6.812], [10.157, 8.655, 13.258]], "Ge": [[2.559, 2.135, 11.938], [2.043, 7.578, 11.919], [11.429, 10.273, 10.416], [14.213, 10.349, 12.442], [13.967, 7.898, 5.892], [13.051, 0.045, 6.59], [5.055, 0.078, 10.737], [5.131, 3.652, 10.221]], "S": [[0.582, 13.567, 7.524], [8.648, 6.095, 6.357], [8.0, 7.979, 12.973], [1.055, 13.193, 13.794], [3.199, 4.138, 11.231], [0.496, 6.419, 13.084], [13.169, 8.984, 11.044]], "Se": [[14.214, 1.597, 5.192], [10.709, 5.247, 13.344], [8.203, 0.797, 0.323], [6.96, 14.292, 2.098], [13.342, 12.345, 2.289], [5.097, 10.941, 11.064], [10.102, 10.866, 12.291], [12.826, 7.644, 3.757], [9.009, 10.007, 5.214], [14.313, 14.207, 0.988], [1.216, 0.997, 10.294], [11.127, 2.738, 2.963], [5.249, 7.264, 9.887], [7.517, 10.791, 6.826], [5.127, 8.72, 3.341], [9.004, 11.595, 3.471], [7.767, 3.985, 2.193], [1.803, 5.957, 4.005], [1.915, 2.8, 2.691], [5.583, 12.515, 1.273], [1.944, 7.863, 5.36], [13.902, 5.127, 11.529], [11.016, 0.386, 2.77], [12.477, 12.171, 9.569], [1.633, 6.958, 9.649], [7.325, 2.529, 4.058], [9.098, 2.467, 5.61], [13.199, 6.144, 7.346], [4.685, 13.102, 7.084], [7.26, 13.678, 11.268], [10.252, 5.893, 4.89], [5.494, 13.516, 4.899], [9.83, 1.808, 11.861], [0.249, 6.896, 2.427], [3.679, 12.559, 10.055], [6.874, 3.539, 11.785], [4.917, 1.65, 8.931], [8.282, 8.44, 9.373], [4.292, 0.827, 12.848], [4.341, 3.898, 5.269], [11.733, 5.851, 11.245], [4.21, 7.054, 12.862], [2.272, 4.233, 6.113], [8.322, 6.828, 11.11], [11.611, 3.176, 13.855], [13.49, 9.442, 0.195], [7.104, 11.618, 10.138], [13.953, 12.695, 12.07], [12.07, 4.736, 5.847], [11.665, 1.618, 7.717], [10.308, 14.122, 0.601], [8.097, 10.405, 1.692], [3.395, 8.307, 8.885], [4.003, 2.222, 3.499], [10.514, 8.785, 8.764], [5.949, 5.378, 1.92], [6.875, 7.565, 2.333], [13.512, 11.297, 5.136], [10.975, 14.07, 10.686], [10.03, 0.195, 8.614], [1.03, 2.625, 8.595], [2.116, 4.071, 0.683], [9.515, 4.132, 8.994], [3.863, 9.398, 1.444], [12.821, 3.517, 1.546], [0.952, 2.634, 13.604], [11.708, 12.636, 5.729], [10.071, 9.136, 1.238], [0.425, 10.607, 1.77], [13.71, 9.892, 7.118], [2.884, 11.086, 4.531], [3.239, 7.266, 0.666], [5.541, 5.344, 8.551], [2.179, 9.915, 12.329], [3.492, 13.466, 1.724], [5.569, 9.458, 6.773]]}}, "notes_on_the_results": {"why_null": "Values of youngs_modulus_gpa, bulk_modulus_gpa and shear_modulus_gpa that aren't known to be sound are left out."}, "run_times": ["melt and quench on a learned NEP in LAMMPS, and an anneal on PET-MAD-S 1.6, 6 runs (97 to 103 atoms): 740 to 1,016 s each on 4 vCPUs (AMD EPYC).", "r²SCAN+rVV10 relaxation in our DFT code, 6 runs (97 to 103 atoms): 161 to 1,002 s each on 8 vCPUs (Intel Xeon).", "r²SCAN optical spectrum and HSE06 levels in our DFT code, 6 runs (97 to 103 atoms): 124 to 366 s each on 16 vCPUs (AMD EPYC, Intel Xeon)."]}